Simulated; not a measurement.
{"formula": "Li3Nd2YSe6", "space_group": "C2/m", "property": "refractive index and optical absorption", "method": {"name": "r²SCAN by independent particles, moved to HSE06's gap, without excitons, local fields, phonons or spin–orbit coupling", "program": "our DFT code", "known_error": "We have no test with 4f electrons held in the core, and in our tests on 54 other crystals with direct gaps over 1.2 eV, it missed the refractive index measured below the gap by 3% on average."}, "notes": ["The 4f electrons of Nd are held in the core, so every transition from or to them is missing, and the real crystal can absorb light below these onsets.", "The onsets share the error of HSE06's gap. In our tests on six semiconductors with 4f electrons in the core, HSE06's gap was narrower than the measured one, mostly an edge of absorption, by 0.35 eV on average and by up to 0.6.", "Coordinates of k are in the reciprocal axes of the conventional cell.", "The remaining notes are on the crystal's structure and ground state.", "Nd is calculated as trivalent, with its 4f electrons held in the core, so their moment and levels are left out. Its PAW file is pslibrary's, regenerated with an added f projector that was set by agreement with VASP.", "The gap in r²SCAN is typically 20 to 30% too narrow, by our tests."], "values": {"refractive_index_at_long_wavelengths": 2.48, "electronic_permittivity": 6.15, "refractive_index_at_589_nm": 2.67, "refractive_index_at_589_nm_by_polarisation": {"perpendicular to the ab plane": 2.58, "along a": 2.72, "along b": 2.72}, "birefringence_at_long_wavelengths": 0.105, "birefringence_at_589_nm": 0.14, "abbe_number": null, "onset_of_direct_absorption_at_1_per_μm_eV": 3.24, "onset_above_band_gap_eV": 1.03, "onset_of_direct_absorption_at_10_per_μm_eV": 3.31, "direct_absorption_at_589_nm_per_μm": 0, "efficiency_of_an_ideal_solar_cell_0.5_μm_thick_by_direct_absorption_percent": 2.0}, "structure": {"cell": {"a": 7.198, "b": 12.473, "c": 6.948, "beta": 110.12}, "sites": [["Li", "2a", 0, 0, 0], ["Li", "4g", 0, 0.3381, 0], ["Nd", "4h", 0, 0.1671, 0.5], ["Y", "2d", 0, 0.5, 0.5], ["Se", "4i", 0.2592, 0, 0.7545], ["Se", "8j", 0.2477, 0.3375, 0.7563]], "relaxed_in": "r²SCAN", "starting_structure": "a calculated one from the Alexandria database"}, "ground_state": {"method": "r²SCAN", "program": "our DFT code", "energy_above_hull_meV_per_atom": 2, "magnetic_order_without_4f_moments": "none"}, "notes_on_the_results": {"notes": ["Every transition is moved up by 0.44 eV, which makes the least direct gap 2.74 eV, as in HSE06. The band gap in HSE06 is 2.21 eV, and without phonons nothing is absorbed between the two.", "The transition across r²SCAN's least direct gap, at the zone-boundary point k = (0.5, 0.5, −0.5), is forbidden or nearly so: its Kane energy 2|p|²/m is under 0.01 eV. The first transition at that point whose mean Kane energy is 1 eV or more lies 0.53 eV higher.", "Direct absorption that is under 1 per μm, but can still matter in a thick piece, begins at the least direct gap of 2.74 eV.", "The polarisations' onsets lie close together: their spread, from where one reaches 1 per μm to where all do, is 0.03 eV.", "Up to 10 eV, the mean ε₂, smoothed by 0.1 eV, has peaks of 11 at 3.9 eV and 11 at 6.1 eV.", "The mean index rises by 0.1789 from 656 to 486 nm, for an Abbe number of 9.3, which doesn't count, since the crystal absorbs at or near those wavelengths.", "Sunlight (AM1.5G) offers 10.5 mA/cm² above the band gap of 2.21 eV, of which a film 500 nm thick on a mirror, with no reflection at its front, absorbs 1.2 by direct transitions. With only the radiative loss of a perfect absorber with that gap, a film's efficiency would be 2.0%. With so indirect a gap a real film also absorbs with a phonon's help, as silicon does, and could be far more efficient."]}, "run_times": {"this_property": ["Our DFT code, HSE06 single point with band energies (12 atoms, 36 k-points, bands at 3 k-points): 82 s on 16 vCPUs (Intel Xeon).", "Our DFT code, r²SCAN single point with independent-particle optics (12 atoms, 4×4×4 k-mesh, 138 bands, k·p interpolation between the k-points): 1.7 min on 4 vCPUs (Intel Xeon).", "Our DFT code, r²SCAN single point with independent-particle optics (12 atoms, 4×4×4 k-mesh, 1 k-point for the optics, 37 empty bands): 31 s on 4 vCPUs (Intel Xeon).", "Together these used 31 vCPU-minutes."]}}